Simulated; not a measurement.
{"formula": "Mg3Ta2O8", "space_group": "C2/c", "property": "Seebeck coefficient against doping and temperature", "of": {"carriers": "holes"}, "method": {"name": "Boltzmann equation at a constant relaxation time, on HSE06's bands with spin–orbit coupling, as our own script fitted them to its levels and r²SCAN's", "program": "The DFT code and BoltzTraP2 26.3.1", "known_error": "In our only tests with gaps over 1 eV in r²SCAN, on three oxides and TiCoSb, whose gaps reach 2.2 eV, it fell short of all 14 measured coefficients, typically by a third. Our checks add no k-points between the lines that a note describes, so a value can occasionally be off by several times what they show, above all where many bands cross near an edge, as in a supercell."}, "notes": ["Each mass is that of one parabolic band with as many holes and the same conductivity or Seebeck coefficient.", "The values without an axis are for grains of all orientations side by side. In so low a symmetry the axes are the conductivity's principal ones, which are found anew at each doping and temperature.", "While one sign of carrier conducts, the coefficient depends on how the relaxation time changes with energy, and not on its length. The second set of values has scattering in proportion to the density of states, which in doped crystals missed measurements by more, nearly always falling short, and sometimes had the wrong sign.", "Doping only moves the Fermi level in the static crystal's bands, which is crude at 10²¹ per cm³. Phonon drag and polarons are left out, and whether the crystal can be so doped or so heated isn't calculated.", "The remaining notes are on the crystal's structure and ground state.", "In a wide-gap oxide of Ti, V, Nb, Ta, Mo or W, the gap in r²SCAN is typically 0 to 15% below the measured edge of absorption, by our tests."], "caution": "Some of these results are doubtful; see the notes after them.", "values": {"net_doping_per_cm3": [1e+18, 1e+19, 1e+20, 1e+21], "seebeck_coefficient_microvolt_per_K": {"300 K": [723, 525, 328, 148], "600 K": [805, 606, 408, 214], "900 K": [841, 643, 444, 247]}, "seebeck_coefficient_with_scattering_by_density_of_states_microvolt_per_K": {"300 K": [667, 468, 272, 94], "600 K": [755, 556, 359, 168], "900 K": [806, 607, 409, 215]}, "seebeck_coefficient_by_axis_microvolt_per_K": {"best conducting": {"300 K": [713, 515, 319, 138], "600 K": [797, 598, 401, 208], "900 K": [836, 637, 439, 243]}, "second": {"300 K": [733, 535, 338, 156], "600 K": [806, 608, 409, 213], "900 K": [837, 638, 440, 241]}, "third": {"300 K": [734, 535, 339, null], "600 K": [824, 626, 428, 234], "900 K": [863, 664, 466, 268]}}, "conductivity_over_relaxation_time_1e18_per_ohm_m_s": {"300 K": [0.0064, 0.064, 0.63, 5.7], "600 K": [0.0046, 0.046, 0.46, 4.3], "900 K": [0.0036, 0.036, 0.35, 3.4]}, "conductivity_over_relaxation_time_by_axis_1e18_per_ohm_m_s": {"best conducting": {"300 K": [0.0097, 0.097, 0.95, 8.2], "600 K": [0.0065, 0.065, 0.65, 5.9], "900 K": [0.0049, 0.049, 0.48, 4.5]}, "second": {"300 K": [0.0066, 0.066, 0.66, 6.2], "600 K": [0.0051, 0.051, 0.5, 4.7], "900 K": [0.0039, 0.039, 0.38, 3.6]}, "third": {"300 K": [0.0028, 0.028, 0.28, null], "600 K": [0.0023, 0.023, 0.23, 2.2], "900 K": [0.002, 0.02, 0.19, 1.9]}}, "fermi_level_below_the_valence_band_top_eV": {"300 K": [-0.16, -0.1, -0.04, 0.04], "600 K": [-0.37, -0.25, -0.13, -0.01], "900 K": [-0.61, -0.43, -0.25, -0.07]}, "conductivity_mass_in_electron_masses": {"300 K": [4.4, 4.4, 4.5, 5.0], "600 K": [6.1, 6.1, 6.1, 6.6], "900 K": [7.9, 7.9, 8.0, 8.4]}, "seebeck_mass_in_electron_masses": {"300 K": [5.9, 5.9, 5.9, 6.0], "600 K": [5.6, 5.6, 5.6, 5.4], "900 K": [4.9, 4.9, 4.9, 4.8]}, "highest_power_factor_over_relaxation_time_1e10_W_per_m_K2_s": {"300 K": 12, "600 K": 20, "900 K": 20}, "doping_at_that_power_factor_per_cm3": {"300 K": 9e+20, "600 K": 1e+21, "900 K": 1e+21}, "seebeck_coefficient_at_that_power_factor_microvolt_per_K": {"300 K": 158, "600 K": 214, "900 K": 247}, "gap_of_these_bands_eV": 6.23}, "structure": {"cell": {"a": 8.895, "b": 8.407, "c": 9.479, "beta": 115.39}, "sites": [["Mg", "4e", 0, 0.2439, 0.25], ["Mg", "8f", 0.1576, 0.4708, 0.9941], ["Ta", "8f", 0.0821, 0.1421, 0.6271], ["O", "8f", 0.0358, 0.1002, 0.105], ["O", "8f", 0.0579, 0.3624, 0.582], ["O", "8f", 0.1488, 0.1423, 0.8548], ["O", "8f", 0.1966, 0.383, 0.3506]], "relaxed_in": "r²SCAN", "starting_structure": "a guess, made by putting other elements into another crystal's structure, and relaxing or resizing it with learned potentials"}, "ground_state": {"method": "r²SCAN", "program": "dft", "energy_above_hull_meV_per_atom": 57, "magnetic_order": "none"}, "notes_on_the_results": {"notes": ["The bands are r²SCAN's, corrected by a fit to HSE06's own levels at 36 k-points. Near the edges the fit misses a point that is left out of it by about 2 meV, on average.", "The bands have a gap of 6.23 eV, against a gap of 5.09 eV in r²SCAN with spin–orbit coupling.", "Within 0.3 eV of their top, the valence bands have maxima at Γ (one valley), at Γ (one valley, 0.03 eV lower), at the zone-boundary point k = (0, 0, 0.5) (one valley, 0.03 eV lower) and at a point near k = (0.03, 0, −0.31) (2 valleys, 0.10 eV lower). Here k is in the reciprocal axes of the conventional cell. Valleys with a barrier of under 15 meV between them count as one. Where two bands cross, the interpolation can make the crossing look like a valley.", "The sums count the calculated bands' states within 1.2 eV of the band edges, with BoltzTraP2's limit on the Fermi function's argument (fd._FD_XMAX) set to 60. For the second set, our script finds the mean squared velocity at each energy in bins of 0.005 meV, on up to eight randomly shifted k-meshes.", "BoltzTraP2 interpolated the bands from 351 k-points that symmetry leaves distinct, and misses further points near the edges by about 1 meV. The crystal's lattice planes lie up to 8.6 Å apart, so each k-point near a band edge was put on a line of 16 across the zone, at right angles to those planes. As a check, the sums were repeated with lines of half as many, and with a Fourier series that is smoother from one line to the next, each time with other random shifts. That changes the given tables of Seebeck coefficients and conductivities by 5% or less, with a coefficient's size taken as at least 86 μV/K and at most 500. Any that it changes by over 5%, or doesn't give, is null, as is an axis's coefficient wherever its conductivity is. So is any mass or power factor that rests on one, or itself changes by over 10%, or whose best doping isn't settled.", "The highest power factor is sought among the dopings of 10¹⁷ to 10²¹ per cm³ that give the coefficient the carriers' own sign, and leave the Fermi level within 0.5 eV of the gap. At 600 and 900 K it is still rising at one of those limits."]}, "run_times": {"this_property": ["r²SCAN+SOC single point with band energies, 4 runs (26 atoms, 32 k-points): from 16 s (bands at 6 k-points) to 43 s (bands at 69 k-points) on 16 vCPUs (AMD EPYC), summing to 1.9 min.", "Gaussian-process model of a hybrid's correction to the bands, 3 runs: 2 s each on 4 vCPUs (AMD EPYC), summing to 6 s.", "HSE06+SOC single point with band energies, 4 runs (26 atoms, 12 k-points, light settings): from 51 s to 80 s (both of those: bands at 9 k-points) on 32 vCPUs (AMD EPYC), summing to 4.4 min.", "r²SCAN+SOC single point with band energies, 4 runs (26 atoms, 32 k-points): from 47 s to 1.9 min (both of those: bands at 68 k-points) on 16 vCPUs (Intel Xeon), summing to 5.2 min.", "BoltzTraP2, band interpolation and Boltzmann transport, 3 runs (26 atoms, 29 bands): from 47 s to 53 s (both of those: 351 irreducible k-points) on 4 vCPUs (AMD EPYC), summing to 2.5 min.", "BoltzTraP2, band interpolation and search for valleys (26 atoms, 29 bands, 84 irreducible k-points): 2 s on 4 vCPUs (AMD EPYC).", "Together these used 4.4 vCPU-hours."]}}